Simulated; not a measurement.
{"guest": "F", "face": "Ru(10-15)", "about": "F on the face and between the atoms under it. That bears on whether it gathers at the face of a growing film of Ru, or is buried in it. The face was cut from the crystal with a = 2.71, c = 4.28 Å. It has narrow (0001) terraces, between steps of both close-packed sorts.", "coverage": "10 F atoms in the cell, or 9.9 on each nm². One goes under the face while the others stay on their sites.", "method": "Plane-wave PAW DFT in VASP 6.6.1, with its usual datasets at 450 eV. rev-vdW-DF2 made the structures, from the proposals of the learned potential PET-MAD. RPBE, BEEF-vdW and r²SCAN+rVV10 are single points on those, with all lengths scaled to each one's own lattice. The face is an ideal one, in a small cell with no other defect, and energies are electronic unless they say otherwise. The slab is Ru78, 9.6 Å thick with its lowest 21 atoms held, in a cell of 1.01 nm² by 23.3 Å. Its k-mesh is 2×3 shifted for structures and 3×4 shifted for energies, which are extrapolated from a Gaussian smearing of 0.2 eV, and have a dipole correction. The slab's runs have no spin, and each state was tested for a magnet from one start in rev-vdW-DF2. Against rev-vdW-DF2's, lengths are +0.9% in RPBE, +0.8% in BEEF-vdW, -0.3% in r²SCAN+rVV10. A depth is measured from the surface that a ball of radius 4 Å traces as it rolls over the film's nuclei. An atom is on the face where that is negative, shallow down to 2.15 Å, and deep from there to 4.3 Å.", "search": "PET-MAD relaxed 64 layers on the lone atom's sites, and DFT 3 of them. The layer is the lowest whose atoms all stay apart and on the face. The atom that goes under is PET-MAD's most weakly bound, among those whose removal moves no other by over 0.9 Å, if there are any. PET-MAD relaxed 480 starts of that atom, on the face and under it, and found 103 minima that leave the other atoms on their sites. DFT relaxed the lowest few of each zone, and also started in up to three shallow holes where PET-MAD has no minimum. A zone's state is the lowest that ended there. Any structure in which whole planes of the film had slid was set aside, even if lower, since these values are for the unfaulted film. PET-MAD then tried 96 bands between near minima, and 48 pushes of the atom. A top is the highest saddle that DFT converged on the lowest route that was found between two states, and was followed down on both sides. A route may begin at any site on the face whose depth is less than −0.8 Å, since moves along the face are taken to be easier. A lower state or route may exist, and a hop this near the face needn't have the bulk's barrier. Last, as a test, each buried state with a film atom over 0.6 Å off its clean site was shaken at random, by about 0.08 Å an atom, and relaxed again. One such shake can miss an unstable state.", "known_errors": ["Our check against measurements, mostly quoted ones, had only lone atoms in pure metals, with no halogen and only two on a lattice site. It added the interstitials' zero-point energies. For the deepest H's energy against the enthalpy of solution in the bulk, in 14 cases (H), rev-vdW-DF2 was off by a mean 0.11 eV (24% of their mean size), and by 21% in the changes between them, which met our mark. The first figure is 42% in RPBE, 52% in BEEF-vdW and 23% in r²SCAN+rVV10. For the face's state against the deepest, beside the enthalpy of segregation, in 15 cases (C, S, Si and H), rev-vdW-DF2 was off by a mean 0.29 eV (23% of their mean size), and by 56% in the changes between them, which missed our mark. The first figure is 25% in RPBE, 25% in BEEF-vdW and 30% in r²SCAN+rVV10. Those on a lattice site were off by 0.70 eV (50%) and 0.75 eV (79%), against measurements that we had marked beforehand as weak.", "For the barriers against measured ones, most of which are of diffusion in the bulk and were set beside the inner hop's, in 15 cases (C, H, N and O), rev-vdW-DF2 was off by a mean 0.24 eV (18% of their mean size), and by 34% in the changes between them, which missed our mark. The first figure is 17% in RPBE, 19% in BEEF-vdW and 19% in r²SCAN+rVV10.", "In random samples, the differences between a case's states and tops moved by a mean 0.01 eV (1% of their mean size) and at most 0.10 eV, in 174 cases, with two more k-points each way in rev-vdW-DF2. Lone atoms' formation energies then moved by a mean 0.01 eV (1% of their mean size) and at most 0.14 eV, in 171 cases. The Bader charges' grid wasn't tested.", "Our DFT code, a second code with its own datasets, differed on the energies between states and tops by a mean 0.02 eV (1% of their mean size) and at most 0.14 eV, in 122 cases, and in r²SCAN+rVV10 by a mean 0.02 eV (1% of their mean size) and at most 0.15 eV, in 122 cases. It didn't repeat the formation energies.", "On lattice sites, a larger slab moved those differences in rev-vdW-DF2 by a mean 0.11 eV (13% of their mean size) and at most 0.53 eV, in 18 cases, and the formation energies by a mean 0.09 eV (5% of their mean size) and at most 0.59 eV, in 20 cases.", "Between the atoms, a larger slab moved those differences in rev-vdW-DF2 by a mean 0.08 eV (4% of their mean size) and at most 0.37 eV, in 9 cases, and the formation energies by a mean 0.05 eV (4% of their mean size) and at most 0.20 eV, in 9 cases.", "With three times the starts, on the same potential, 1 of 119 states and 1 of 15 tops were new or over 0.05 eV lower."], "states": {"on the face": {"mean_formation_energy_eV": {"from": "HF less ½ H2, in the gas", "rev-vdW-DF2": -0.52, "RPBE": -0.2, "BEEF-vdW": -0.43, "r²SCAN+rVV10": -0.66, "range": "0.46 eV, 102% of their mean size", "signs": "agree"}, "in_rev-vdW-DF2": {"depth_Å": -1.93, "height_over_the_clean_face's_outermost_atoms_Å": 0.99, "nearest_neighbours_Å": {"Ru": [1.95]}, "nearest_other_guest_Å": 2.89, "bader_charge_e": -0.58, "largest_move_of_a_film_atom_Å": 0.14, "strain_energy_of_the_film_without_its_guests_on_the_structures_mesh_eV": 0.54, "wavenumbers_cm-1": "65 119 485", "it_and_its_neighbours_Å": "F 0.00 0.00 0.99; Ru -0.63 -0.03 -0.86; F -2.83 -0.27 1.53; F -6.11 0.92 0.56; F -5.79 -2.11 0.56; F -3.52 2.36 1.42; F -0.10 -4.05 0.87; F -3.03 -2.99 1.37; F 3.73 -0.93 1.61; F 2.61 1.66 1.54; F 3.09 -3.67 1.52"}}, "shallow": {"energy_over_that_on_the_face_eV": {"rev-vdW-DF2": 5.12, "RPBE": 5.17, "BEEF-vdW": 5.06, "r²SCAN+rVV10": 5.05, "range": "0.12 eV, 2% of their mean size", "signs": "agree"}, "in_rev-vdW-DF2": {"depth_Å": 1.44, "height_over_the_clean_face's_outermost_atoms_Å": -2.26, "nearest_neighbours_Å": {"Ru": [1.99, 2.03, 2.04, 2.05]}, "nearest_other_guest_Å": 4.35, "bader_charge_e": -0.67, "largest_move_of_a_film_atom_Å": 0.52, "strain_energy_of_the_film_without_its_guests_on_the_structures_mesh_eV": 3.12, "wavenumbers_cm-1": "399 434 527", "it_and_its_neighbours_Å": "F 0.00 0.00 -2.26; Ru -0.48 -0.04 -4.19; Ru -0.65 1.60 -1.19; Ru -0.31 -1.70 -1.17; Ru 2.04 0.23 -2.31; F -4.70 -0.50 1.56; F 4.62 0.66 0.58; F 4.88 -2.35 0.59; F -5.44 2.12 1.49; F -2.11 -4.30 0.90; F -5.00 -3.22 1.39; F 1.35 -1.20 1.76; F 0.86 1.45 1.75; F 1.44 -3.92 1.72"}}, "deep": {"energy_over_that_on_the_face_eV": {"rev-vdW-DF2": 5.59, "RPBE": 5.58, "BEEF-vdW": 5.45, "r²SCAN+rVV10": 5.53, "range": "0.14 eV, 3% of their mean size", "signs": "agree"}, "in_rev-vdW-DF2": {"depth_Å": 2.69, "height_over_the_clean_face's_outermost_atoms_Å": -3.44, "nearest_neighbours_Å": {"Ru": [1.98, 2.03, 2.03, 2.04]}, "nearest_other_guest_Å": 4.97, "bader_charge_e": -0.67, "largest_move_of_a_film_atom_Å": 0.76, "strain_energy_of_the_film_without_its_guests_on_the_structures_mesh_eV": 3.83, "wavenumbers_cm-1": "403 418 545", "it_and_its_neighbours_Å": "F 0.00 0.00 -3.44; Ru 0.64 0.03 -1.57; Ru -1.02 -1.64 -4.06; Ru -1.34 1.39 -4.05; Ru 1.29 0.16 -5.02; F -0.66 2.72 1.47; F -2.42 -4.22 0.60; F -2.82 0.77 0.59; F 0.74 -2.76 1.75; F 2.99 -1.05 0.88; F 0.17 -0.02 1.52; F -5.90 2.12 1.63; F 5.40 4.66 1.56; F 6.02 -0.64 1.55"}}}, "barriers": {"rates": "By transition-state theory for one atom, at kT/h over the highest in free energy of the top and the two states, with no tunnelling or count of equivalent paths. Only that atom vibrates, harmonically and as in rev-vdW-DF2, with modes under 50 cm⁻¹ raised to that. At a top it has the two modes across its own motion.", "°C": [200, 300, 400], "from the face to the shallow state": {"route": "One of PET-MAD's proposed saddles became, in DFT, a single hop between the buried state and the face.", "inward": {"barrier_eV": {"rev-vdW-DF2": 5.84, "RPBE": 5.75, "BEEF-vdW": 5.64, "r²SCAN+rVV10": 5.82, "range": "0.20 eV, 3% of their mean size"}, "rev-vdW-DF2_zero_point_change_to_the_top_eV": 0.02, "rev-vdW-DF2_prefactor_at_300_°C_per_s": "6.3e+11", "log10_rate_constant_per_s": {"rev-vdW-DF2": [-50.6, -39.7, -32.1], "RPBE": [-49.7, -39.0, -31.4], "BEEF-vdW": [-48.5, -38.0, -30.6], "r²SCAN+rVV10": [-50.4, -39.5, -31.9], "range": [2.1, 1.7, 1.5]}}, "outward": {"barrier_eV": {"rev-vdW-DF2": 0.72, "RPBE": 0.58, "BEEF-vdW": 0.57, "r²SCAN+rVV10": 0.77, "range": "0.20 eV, 30% of their mean size"}, "rev-vdW-DF2_zero_point_change_to_the_top_eV": -0.02, "rev-vdW-DF2_prefactor_at_300_°C_per_s": "7.2e+12", "log10_rate_constant_per_s": {"rev-vdW-DF2": [5.4, 6.7, 7.7], "RPBE": [6.8, 7.9, 8.7], "BEEF-vdW": [6.9, 8.0, 8.7], "r²SCAN+rVV10": [4.9, 6.3, 7.3], "range": [2.0, 1.7, 1.4]}}, "top_in_rev-vdW-DF2": {"depth_Å": 0.75, "height_over_the_clean_face's_outermost_atoms_Å": -1.58, "nearest_neighbours_Å": {"Ru": [1.96, 1.99, 2.07]}, "nearest_other_guest_Å": 4.01, "bader_charge_e": -0.7, "largest_move_of_a_film_atom_Å": 0.8, "strain_energy_of_the_film_without_its_guests_on_the_structures_mesh_eV": 4.5, "wavenumbers_cm-1": "445 569", "it_and_its_neighbours_Å": "F 0.00 0.00 -1.58; Ru -0.76 -1.74 -1.07; Ru -0.95 1.75 -1.50; Ru 1.84 0.40 -2.44; F -5.06 -0.37 1.55; F 4.61 1.11 0.54; F 4.59 -2.11 0.58; F -5.52 2.30 1.55; F -2.30 -4.20 0.90; F -5.30 -3.09 1.35; F 1.57 -1.20 1.91; F 1.00 1.74 1.91; F 0.89 -3.87 1.44"}, "minima_on_its_two_sides_in_rev-vdW-DF2": {"outer": {"is": "on the face", "depth_Å": -1.93, "eV_against_the_top_on_the_structures_mesh": -5.92}, "inner": {"is": "shallow", "depth_Å": 1.44, "eV_against_the_top_on_the_structures_mesh": -0.72}}}, "from the shallow state to the deep state": "Unknown, which doesn't show that it's high. The search with the potential found no route."}, "doubts": ["Some of these results are doubtful; see the notes after them."], "notes_on_the_results": {"doubts": ["The shallow state isn't the lowest that was found. A structure with a further guest on another site lies 0.35 eV lower, in rev-vdW-DF2 on the structures' mesh, and such structures weren't sought for themselves.", "The top before the shallow state may be too high, as another route couldn't be settled in DFT. The search hadn't ended after 78 DFT calculations."]}, "run_times": ["rev-vdW-DF2 single points on a crystal at several volumes in VASP (2 atoms): 370 s on 16 vCPUs (AMD EPYC).", "RPBE single points on a crystal at several volumes in VASP (2 atoms): 45 s on 16 vCPUs (AMD EPYC).", "BEEF-vdW single points on a crystal at several volumes in VASP (2 atoms): 384 s on 16 vCPUs (AMD EPYC).", "r²SCAN+rVV10 single points on a crystal at several volumes in VASP (2 atoms): 132 s on 16 vCPUs (AMD EPYC).", "a search with the learned potential PET-MAD, 7 runs (78 to 88 atoms): 22 to 8,215 s each on 16 vCPUs (AMD EPYC, Intel Xeon).", "rev-vdW-DF2 relaxation of a slab in VASP, with the learned potential PET-MAD choosing the steps, 25 runs (78 to 88 atoms): 1,308 to 14,948 s each on 16 vCPUs (AMD EPYC, Intel Xeon).", "rev-vdW-DF2 single point on a slab in VASP, with Bader's charges by critic2, 8 runs (78 to 88 atoms): 1,003 to 2,375 s each on 16 vCPUs (AMD EPYC, Intel Xeon).", "RPBE, BEEF-vdW and r²SCAN+rVV10 single points on a slab in VASP, 5 runs (78 to 88 atoms): 7,960 to 11,251 s each on 16 vCPUs (AMD EPYC, Intel Xeon).", "rev-vdW-DF2 test for spin in VASP (78 atoms): 2,540 s on 16 vCPUs (AMD EPYC).", "rev-vdW-DF2 test for spin, force constants of a guest, and single point without it in VASP, 5 runs (88 atoms): 2,487 to 9,216 s each on 16 vCPUs (AMD EPYC).", "rev-vdW-DF2 search for a saddle in VASP, with the learned potential PET-MAD choosing the steps, 4 runs (88 atoms): 5,567 to 7,762 s each on 16 vCPUs (AMD EPYC, Intel Xeon).", "rev-vdW-DF2 relaxations from a saddle's two sides in VASP, with the learned potential PET-MAD choosing the steps, 2 runs (88 atoms): 11,987 to 18,035 s each on 16 vCPUs (AMD EPYC, Intel Xeon).", "rev-vdW-DF2 band between two minima in VASP, with the learned potential PET-MAD choosing the steps, 2 runs (88 atoms): 28,951 to 29,210 s each on 32 vCPUs (AMD EPYC).", "rev-vdW-DF2 relaxation of a molecule, and its single points in four functionals, in VASP, 2 runs (2 atoms): 132 to 278 s each on 16 vCPUs (AMD EPYC, Intel Xeon)."]}